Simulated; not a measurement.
{"formula": "Ba2SmSbO6", "space_group": "Fm-3m", "property": "band gap", "method": {"name": "HSE06, without phonons or spin–orbit coupling, but for the values that name the coupling", "program": "our DFT code"}, "notes": ["Real 4f levels can lie within the gap, and absorb light below it.", "The remaining notes are on the crystal's structure and ground state.", "Sm is calculated as trivalent, with its 4f electrons held in the core, so their moment and levels are left out. Its PAW file is pslibrary's, regenerated with an added f projector that was set by agreement with VASP.", "Sm's empty 4f level may really lie below the conduction band, and narrow the gap.", "The ground state's values with spin–orbit coupling are our DFT code's without it, plus the changes that VASP finds in r²SCAN, since our DFT code can't add it with our PAW files that hold 4f electrons in the core."], "structure": {"cell": {"a": 8.537}, "sites": [["Ba", "8c", 0.25, 0.25, 0.25], ["Sm", "4a", 0, 0, 0], ["Sb", "4b", 0.5, 0.5, 0.5], ["O", "24e", 0.267, 0, 0]], "relaxed_in": "r²SCAN", "starting_structure": "a measured one from the Crystallography Open Database"}, "values": {"band_gap_eV": 5.71, "gap_type": "direct", "valence_top_at": "Γ", "conduction_bottom_at": "Γ", "least_direct_gap_eV": 5.71, "band_gap_with_spin_orbit_eV": 5.7, "least_direct_gap_with_spin_orbit_eV": 5.7}, "ground_state": {"method": "r²SCAN", "program": "our DFT code", "energy_above_hull_meV_per_atom": 0, "band_gap_eV": 4.79, "band_gap_with_spin_orbit_eV": 4.78, "magnetic_order_without_4f_moments": "none"}, "notes_on_the_results": {"notes": ["The gap with spin–orbit coupling is HSE06's, less the 0.01 eV that the coupling takes from the gap in VASP's r²SCAN on this structure. That is only an estimate. The least direct gap with it is estimated in the same way. The coupling can't be added in our DFT code, since our PAW files with 4f electrons in the core are only scalar-relativistic."], "on_the_method": {"known_error": "In our tests on crystals other than halides to which it gave 4 to 6 eV, HSE06 missed 14 measured band gaps by 0.4 eV on average, nearly always too narrow, and 28 edges of absorption by as much, either way."}}, "run_times": {"this_property": ["Our DFT code, HSE06 single point with band energies (10 atoms, 3×3×3 k-mesh, bands at 4 k-points): 11 s on 16 vCPUs (AMD EPYC 9R45)."]}}